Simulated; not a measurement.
{"formula": "Th6Mg23", "space_group": "Fm-3m", "property": "surface energy and work function", "of": {"face": "(1 1 1)", "terminations": ["Mg, with 4 Mg at 0.10 Å beneath it as cut", "3 Mg, with 3 Th at 1.60 Å beneath it as cut"]}, "method": {"name": "r²SCAN on a slab", "program": "dft", "known_error": "In our r²SCAN tests, work functions were 0.2 eV too low on average and up to 0.7 (37 faces of 16 crystals), and five elements' mean surface energies within 21% of measurement; compounds' are untested."}, "notes": ["The surface stress is rough: in our test on one face of a metal, it went from 0.8 to 1.9 N/m with the mesh and the thickness.", "The cut breaks 28.3 Mg–Mg (2.92 to 3.43 Å) and 17.0 Th–Mg (3.46 to 3.69 Å) bonds per nm², for the two new faces together.", "The slab's two sides differ, so its energy and stress are their means, and any pair of numbers is in the order of the terminations.", "The slab is bare and stoichiometric. A learned potential (PET-OMat) chose its cut and starting positions, from which r²SCAN relaxed it, with its middle held. A reconstruction may have been missed, and no other thickness was tried.", "The values leave out spin–orbit coupling."], "structure": {"cell": {"a": 14.291}, "sites": [["Th", "24e", 0.3142, 0, 0], ["Mg", "4a", 0, 0, 0], ["Mg", "24d", 0, 0.25, 0.25], ["Mg", "32f", 0.1199, 0.1199, 0.1199], ["Mg", "32f", 0.3292, 0.3292, 0.3292]], "relaxed_in": "r²SCAN", "starting_structure": "a calculated one from the Materials Project", "slab": {"atoms": 58, "thickness_A": 16.5, "surface_cell": {"a": 10.11, "b": 10.11, "gamma": 120.0}}}, "values": {"mean_surface_energy_J_per_m2": 1.01, "work_function_eV": [3.57, 3.62], "mean_tensile_surface_stress_averaged_over_directions_N_per_m": 0.6, "outer_atoms_move_out_from_slab_middle_A": [{"Mg": -0.14}, {"Mg": -0.22}]}, "ground_state": {"method": "r²SCAN", "program": "dft", "energy_above_hull_meV_per_atom": 0, "magnetic_order": "none"}, "notes_on_the_results": {"notes": ["Another cut of this face gives 0.94 J/m², as the mean of its two sides."]}, "run_times": {"this_property": ["The learned potential PET-OMat, first guess at the structure, which DFT may not use (29 atoms): 11 s on 4 vCPUs (AMD EPYC).", "The learned potential PET-OMat, screening and relaxations of candidate slabs, 4 runs: from 1.8 min (at most 112 atoms, 1 face) to 6.0 min (at most 192 atoms, 3 faces) on 16 vCPUs (AMD EPYC), summing to 12 min.", "r²SCAN relaxation in a fixed cell, 7 runs (cell with vacuum): from 46 s (58 atoms, 16 k-points, 6 steps) to 5.8 min (87 atoms, 12 k-points, 6 steps) on 16 vCPUs, summing to 22 min.", "r²SCAN single point, 10 runs: from 41 s to 2.2 min (both of those: 58 atoms, 36 k-points, cell with vacuum) on 16 vCPUs, summing to 13 min.", "Together these used 13 vCPU-hours.", "These runs were for 7 cuts of its faces together."]}}